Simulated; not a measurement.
{"formula": "Eu2BiNbO6", "space_group": "C2/m", "property": "magnetic ground state among collinear orders", "method": {"name": "r²SCAN", "program": "dft", "known_error": "On compounds whose moments are Eu's in our tests, it told rightly whether a magnet has a net moment or is an antiferromagnet in 40 of 65, gave a net moment to 25 of the 51 antiferromagnets, and gave moments to all 6 that have no magnetic order. Its competing phases and elements may have used any of our builds. Put on one zero, their energies agreed within 0.13 meV per atom in nine of ten, but about one magnetic run in fifty ended in another state."}, "notes": ["The moments are spins alone, and a site's is that within a sphere whose radius is about 0.4 of its atom's shortest bond.", "The values with spin–orbit coupling rest on a further run, with no atom moved and the spins started along c. All the others leave it out.", "r²SCAN can make the volume of a compound of divalent Eu 5% too small.", "r²SCAN puts europium's filled 4f states too high, so the real gap may be much wider than r²SCAN's."], "caution": "Some of these results are doubtful; see the notes after them.", "values": {"magnetic_order": "ferromagnetic", "kind_of_order_is_decided_in_this_method": false, "net_moment_μB_per_formula_unit": 14.0, "magnetisation_T": 1.12, "site_moments_μB": {"Eu": 6.65, "Nb": 0.09}, "with_spin_orbit": {"sizes_of_spin_moments_μB": {"Eu": 6.6}, "net_spin_moment_μB_per_formula_unit": 13.86}, "without_it_on_the_same_k_points": {"sizes_of_spin_moments_μB": {"Eu": 6.65}, "net_spin_moment_μB_per_formula_unit": 14.0}, "list_of_orders": [{"order": "parallel spins", "energy_meV_per_magnetic_atom": 0}, {"order": "spins opposed in all of the Eu–Eu pairs at 3.99 Å, all at 4.12 Å, all at 4.27 Å and none at 5.86 Å", "energy_meV_per_magnetic_atom": 0.6}, {"order": "spins opposed in all of the Eu–Eu pairs at 3.99 Å, none at 4.12 Å, all at 4.27 Å and none at 5.86 Å", "energy_meV_per_magnetic_atom": 1.5}, {"order": "spins opposed in all of the Eu–Eu pairs at 3.99 Å, all at 4.12 Å, none at 4.27 Å and none at 5.86 Å", "energy_meV_per_magnetic_atom": 2.0}, {"order": "spins opposed in half of the Eu–Eu pairs at 3.99 Å, none at 4.12 Å, none at 4.27 Å and all at 5.86 Å", "energy_meV_per_magnetic_atom": 2.0}]}, "structure": {"cell": {"a": 10.042, "b": 5.861, "c": 5.96, "beta": 123.69}, "sites": [["Eu", "4i", 0.2463, 0, 0.7231], ["Bi", "2a", 0, 0, 0], ["Nb", "2d", 0, 0.5, 0.5], ["O", "4i", 0.2771, 0, 0.162], ["O", "8j", 0.0685, 0.2619, 0.3432]], "relaxed_in": "r²SCAN", "starting_structure": "a calculated one from the Open Quantum Materials Database"}, "ground_state": {"method": "r²SCAN", "program": "dft", "energy_above_hull_meV_per_atom": 146}, "notes_on_the_results": {"notes": ["By their coarse meshes of k-points, the list's energies can be several meV off.", "Going by its formulas, the lowest mixture of competing phases holds more trivalent Eu than the crystal does. r²SCAN binds that ion too weakly, and so puts the crystal too low against that mixture.", "The magnetic order is undecided, since the lowest states are too close to rank with confidence. One of them has opposed spins and no net moment, and the values are for another. The pairs that O bridges at over 140° are Eu–O–Eu at 5.86 Å (148°).", "This is the lowest state found from 12 collinear starts. The list's distances and energies, per Eu, are from rougher runs with fewer k-points, on the structure relaxed from parallel spins. With the full k-points, and relaxed only where that promised a gain, the best other state lies 0.6 meV per Eu higher. The list leaves out further states, from +2.0 up."]}}